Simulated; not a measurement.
{"material": "amorphous In₉₂Si₈ oxide", "nominal_atomic_percent": {"In": 36.22, "O": 60.63, "Si": 3.15}, "how_its_cells_were_made": "The learned potential PET-MAD-S 1.6 cooled 6 melts of about 100 atoms (starting temperature 3300 to 3600 K) at 73 to 79 K/ps, with its pressure corrected to DFT's, to 45% of their starting temperature, and then to 300 K in a few ps. VASP, in r²SCAN+rVV10 without spin, then relaxed each glass's atoms and volume at 0 K. Springs kept the hot anions from pairing. So fast a quench leaves more disorder than a real glass has, and the composition may really crystallise or unmix.", "cell": "Number 5 of 6. One cell's values scatter about the glass's.", "atoms_in_the_cell": {"In": 36, "O": 60, "Si": 3}, "structure": {"method": "A learned potential's quench, last relaxed in r²SCAN+rVV10 by our DFT code.", "cubic_cell_side_angstrom": 10.939, "positions_angstrom": {"In": [[0.4, 6.54, 10.33], [2.84, 7.37, 7.73], [2.38, 9.42, 1.41], [7.06, 2.9, 1.82], [4.37, 6.01, 5.2], [9.48, 6.12, 2.15], [0.55, 8.71, 5.02], [5.19, 9.49, 6.81], [6.24, 3.67, 6.0], [8.71, 1.05, 3.85], [6.41, 6.57, 8.36], [0.1, 3.17, 1.58], [8.75, 9.92, 7.15], [3.49, 6.5, 0.38], [6.24, 7.08, 2.05], [8.55, 8.59, 10.18], [1.75, 1.36, 9.67], [3.55, 4.3, 8.84], [9.72, 3.86, 4.68], [5.6, 1.7, 9.19], [10.17, 9.29, 2.0], [5.07, 1.05, 3.82], [1.56, 6.46, 2.88], [0.42, 1.15, 6.48], [4.17, 8.93, 3.89], [3.86, 1.48, 0.95], [1.18, 5.03, 6.14], [7.94, 8.45, 4.44], [6.73, 10.17, 1.36], [9.9, 6.83, 7.31], [3.38, 3.77, 3.23], [9.58, 3.92, 9.74], [3.86, 1.47, 6.51], [4.28, 9.7, 9.83], [9.47, 0.87, 10.32], [1.57, 0.94, 3.41]], "O": [[3.07, 5.31, 7.06], [9.12, 9.99, 3.68], [0.98, 10.74, 5.01], [2.08, 1.58, 7.64], [0.78, 10.58, 1.9], [5.08, 4.29, 4.39], [10.7, 8.18, 9.09], [3.1, 2.03, 4.56], [2.22, 9.15, 8.73], [10.33, 4.99, 0.48], [5.55, 0.28, 10.86], [0.02, 10.16, 7.39], [1.55, 7.47, 0.9], [10.67, 7.62, 3.28], [5.14, 5.51, 9.98], [6.24, 9.06, 3.13], [7.62, 4.99, 9.48], [6.14, 3.09, 10.69], [4.53, 6.92, 3.18], [10.53, 1.94, 3.29], [9.72, 2.21, 8.38], [9.72, 7.63, 0.67], [1.09, 7.3, 6.56], [9.09, 0.97, 6.14], [0.39, 3.11, 5.81], [8.79, 10.33, 0.78], [9.53, 8.4, 5.9], [2.46, 6.07, 9.54], [2.39, 5.33, 4.44], [4.26, 10.53, 5.27], [4.89, 8.11, 8.49], [3.47, 2.58, 10.05], [3.74, 10.81, 2.55], [2.11, 2.42, 1.97], [10.15, 5.61, 5.66], [4.11, 8.45, 0.6], [7.06, 9.42, 6.06], [4.97, 2.61, 2.27], [8.46, 10.36, 9.11], [10.83, 4.77, 3.02], [6.8, 8.25, 0.37], [7.25, 1.56, 8.03], [7.87, 6.71, 3.29], [0.22, 2.43, 10.55], [0.34, 10.67, 9.89], [2.78, 5.12, 1.69], [4.63, 0.08, 8.15], [8.03, 3.12, 3.7], [2.18, 8.47, 3.49], [10.65, 5.38, 8.65], [5.86, 1.68, 5.6], [3.99, 7.93, 5.91], [6.82, 5.13, 1.17], [2.85, 10.92, 10.82], [4.84, 3.09, 7.7], [8.29, 3.49, 6.47], [8.76, 2.59, 0.51], [6.93, 0.87, 2.67], [6.05, 5.72, 6.56], [8.15, 7.64, 8.31]], "Si": [[8.52, 2.1, 7.27], [6.46, 4.67, 10.57], [0.63, 9.54, 8.77]]}}, "density": {"method": "The volume that VASP's r²SCAN+rVV10 gave after the learned potential's quench.", "known_error": "It was 4% from the measured density (root mean square) in 45 oxide glasses and dense films.", "g_per_cm3": 6.57}, "thermal_conductivity": {"method": "Calculated by the harmonic theory of Allen and Feldman, in r²SCAN+rVV10 without spin, by our plane-wave PAW DFT code. That relaxed the cell's atoms again at its volume, to 0.003 eV/Å, and found its force constants by perturbation theory, at 500 eV and Γ. They were interpolated to 4×4×4 wavevectors, with the long-ranged forces of the Born charges. A mode's diffusivity sums its couplings to the others by the heat flux, and we gave that sum's delta function a Gaussian's standard deviation of 1 meV, which is four spacings of the lower half of the modes. The modes have Bose–Einstein statistics, and the structure is frozen at every temperature. Anharmonicity, the long free paths of sound waves, any electrons' heat and a film's interfaces are left out.", "known_error": "It usually reads low, and it failed its check on films. For about 55 bulk oxide glasses at room temperature, it gave a median 0.8 of the measured value, and 0.65 to 1.1 for eight in ten. About a quarter of those were measured as diffusivities, which we multiplied by our own heat capacities. For 19 oxide and nitride films the median was 0.8 too, but that range was 0.5 to 1.6, and it predicted the changes between one laboratory's films no better than assuming none. In–Zn and In–Ga–Zn oxides read 0.45 to 0.75, and no oxide of Hf or Zr could be checked. Other temperatures are nearly unchecked, and the cold values can be much lower still, as Si₃N₄'s was at 100 K.", "at_300_k_w_per_m_k": 0.759, "along_x_y_and_z_at_300_k_w_per_m_k": [0.669, 0.813, 0.795], "by_temperature_w_per_m_k": {"100 K": 0.428, "150 K": 0.562, "200 K": 0.654, "250 K": 0.716, "300 K": 0.759, "400 K": 0.81, "500 K": 0.838, "600 K": 0.854}}, "dielectric_response": {"method": "Perturbation theory in r²SCAN+rVV10 by our DFT code, on a shifted 2×2×2 mesh, with the ions' part from the harmonic modes at Γ. One soft mode can dominate that part in a cell.", "known_error": "These weren't themselves checked against measurements. In 356 oxide cells both constants were a median 2% above those of a method in VASP, whose static constant erred by about 25% against measured oxides. That one was 1.6 to 1.8 times too high for five of nine films with much La or Zr, and only 0.4 to 0.6 of the four highest measured constants, those of Nb₂O₅, SrTa₂O₆, LaLuO₃ and a bismuth borate.", "electronic_dielectric_constant": 4.32, "static_dielectric_constant": 14.2, "mean_born_charges_e": {"In": 3.25, "O": -2.11, "Si": 3.18}}, "run_times": ["r²SCAN+rVV10 relaxation, perturbation theory with a field and Allen–Feldman sums in our DFT code (99 atoms): 512 s on 16 vCPUs (AMD EPYC)."]}